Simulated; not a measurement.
{"formula": "Ti2Cu2Zn", "space_group": "I4/mmm", "property": "plasma frequency and Fermi velocity", "method": {"name": "r²SCAN", "program": "The DFT code and BoltzTraP2 26.3.1", "known_error": "In our tests on 28 metals, its plasma frequencies missed the measured ones by 13% in the median and were mostly too high, most of all in the magnets Fe and FeSn, at 1.7 and 2.6 times the measured."}, "notes": ["BoltzTraP2 interpolated the bands from 273 irreducible k-points. The sums over the Fermi surface are at 300 K, without spin–orbit coupling. The plasma frequency is Drude's, unscreened. All electrons are taken to have one mean free path λ, which isn't calculated. Correlations that make electrons heavier are left out."], "values": {"plasma_frequency_eV": 4.66, "rms_fermi_velocity_1e5_m_per_s": 5.44, "resistivity_times_mean_free_path_1e-16_ohm_m2": 12.6, "lowest_plasma_frequency_eV": 4.16, "highest_plasma_frequency_eV": 4.89, "resistivity_times_mean_free_path_along_best_axis_1e-16_ohm_m2": 11.7, "resistivity_times_mean_free_path_along_worst_axis_1e-16_ohm_m2": 14.7}, "structure": {"cell": {"a": 2.988, "c": 15.776}, "sites": [["Ti", "4e", 0, 0, 0.1924], ["Cu", "4e", 0, 0, 0.41], ["Zn", "2a", 0, 0, 0]], "relaxed_in": "r²SCAN", "starting_structure": "a calculated one from the Alexandria database"}, "ground_state": {"method": "r²SCAN", "program": "dft", "energy_above_hull_meV_per_atom": 49, "magnetic_order": "none"}, "notes_on_the_results": {"notes": ["The plasma frequency is 4.89 eV in the ab plane and 4.16 along c, with a root mean square of 4.66. On their own k-mesh, these sums have 0.39 states per eV and atom at the Fermi level.", "The resistivity times λ is 11.7 × 10⁻¹⁶ Ω m² in the ab plane and 14.7 along c, with a harmonic mean of 12.6."]}, "run_times": {"this_property": ["r²SCAN single point with band energies, 3 runs (5 atoms, 675 k-points): from 9 s (bands at 106 k-points) to 15 s (bands at 320 k-points) on 4 vCPUs (AMD EPYC), summing to 37 s.", "BoltzTraP2, band interpolation and Boltzmann transport, 2 runs (5 atoms, 3 bands): 5 s (106 irreducible k-points) and 6 s (273 irreducible k-points) on 4 vCPUs (AMD EPYC).", "Together these used 3.2 vCPU-minutes."]}}